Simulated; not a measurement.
{"formula": "C10H6I2", "space_group": "Cc", "property": "electric field gradients and quadrupole couplings", "method": {"name": "r²SCAN+rVV10", "program": "dft", "known_error": "In our tests on 74 crystals, 83 quadrupole couplings of various elements lay typically 10% from the measured ones, and within 25% four times in five, though small ones can be far off."}, "notes": ["The gradients are for atoms at rest. Vzz is the tensor's principal value of largest size. A coupling is the size of eQVzz/h, for the isotope's tabulated quadrupole moment Q (Stone, IAEA, INDC(NDS)-0833, 2021). A site's number counts its element's sites in the structure's order.", "Spin–orbit coupling is left out, which can move the gradients at and beside I. In our tests it moved some heavy elements' by next to nothing, and Bi's in Bi₂Se₃ by over half.", "Our tests had no ²H. Where water or a CH₃, NH₃ or NH₄ group turns, a measured coupling is an average, and can be far smaller."], "caution": "Some of these results are doubtful; see the notes after them.", "values": {"sites": {"C1": {"Vzz_1e21_V_per_m2": 2.63, "asymmetry": 0.04}, "C2": {"Vzz_1e21_V_per_m2": 2.73, "asymmetry": 0.1}, "C3": {"Vzz_1e21_V_per_m2": 2.77, "asymmetry": 0.26}, "C4": {"Vzz_1e21_V_per_m2": 3.91, "asymmetry": 0.07}, "C5": {"Vzz_1e21_V_per_m2": 3.94, "asymmetry": 0.08}, "C6": {"Vzz_1e21_V_per_m2": 2.04, "asymmetry": 0.68}, "C7": {"Vzz_1e21_V_per_m2": 2.06, "asymmetry": 0.66}, "C8": {"Vzz_1e21_V_per_m2": 3.79, "asymmetry": 0.01}, "C9": {"Vzz_1e21_V_per_m2": 2.46, "asymmetry": 0.81}, "C10": {"Vzz_1e21_V_per_m2": 2.35, "asymmetry": 0.83}, "H1": {"Vzz_1e21_V_per_m2": 2.9, "asymmetry": 0.05, "isotope": "2H", "quadrupole_coupling_size_MHz": 0.2, "highest_NQR_line_MHz": 0.153}, "H2": {"Vzz_1e21_V_per_m2": 2.74, "asymmetry": 0.06, "isotope": "2H", "quadrupole_coupling_size_MHz": 0.189, "highest_NQR_line_MHz": 0.145}, "H3": {"Vzz_1e21_V_per_m2": 2.72, "asymmetry": 0.06, "isotope": "2H", "quadrupole_coupling_size_MHz": 0.188, "highest_NQR_line_MHz": 0.144}, "H4": {"Vzz_1e21_V_per_m2": 2.8, "asymmetry": 0.06, "isotope": "2H", "quadrupole_coupling_size_MHz": 0.193, "highest_NQR_line_MHz": 0.148}, "H5": {"Vzz_1e21_V_per_m2": 2.85, "asymmetry": 0.09, "isotope": "2H", "quadrupole_coupling_size_MHz": 0.197, "highest_NQR_line_MHz": 0.152}, "H6": {"Vzz_1e21_V_per_m2": 2.81, "asymmetry": 0.08, "isotope": "2H", "quadrupole_coupling_size_MHz": 0.194, "highest_NQR_line_MHz": 0.15}, "I1": {"Vzz_1e21_V_per_m2": 107, "asymmetry": 0.08, "Vzz_axis": "towards a neighbouring C", "isotope": "127I", "quadrupole_coupling_size_MHz": 1786, "highest_NQR_line_MHz": 535}, "I2": {"Vzz_1e21_V_per_m2": 108, "asymmetry": 0.07, "Vzz_axis": "towards a neighbouring C", "isotope": "127I", "quadrupole_coupling_size_MHz": 1804, "highest_NQR_line_MHz": 541}}}, "structure": {"cell": {"a": 7.44, "b": 23.737, "c": 5.518, "beta": 97.15}, "sites": [["C", "4a", 0, 0.0546, 0], ["C", "4a", 0.0104, 0.1305, 0.3218], ["C", "4a", 0.0565, 0.3468, 0.4522], ["C", "4a", 0.1599, 0.0623, 0.8981], ["C", "4a", 0.1726, 0.1583, 0.3009], ["C", "4a", 0.2942, 0.1022, 0.9554], ["C", "4a", 0.299, 0.1477, 0.1421], ["C", "4a", 0.4348, 0.4151, 0.6868], ["C", "4a", 0.455, 0.1077, 0.8482], ["C", "4a", 0.4619, 0.1771, 0.1301], ["H", "4a", 0.1858, 0.3327, 0.4047], ["H", "4a", 0.1838, 0.0328, 0.7543], ["H", "4a", 0.2053, 0.1931, 0.427], ["H", "4a", 0.3042, 0.4289, 0.7336], ["H", "4a", 0.4147, 0.4797, 0.424], ["H", "4a", 0.4325, 0.3532, 0.9603], ["I", "4a", 0.0323, 0.4456, 0.0804], ["I", "4a", 0.0579, 0.2561, 0.8518]], "relaxed_in": "r²SCAN+rVV10", "starting_structure": "a measured one from the Crystallography Open Database"}, "ground_state": {"method": "r²SCAN+rVV10", "program": "dft", "energy_above_hull_meV_per_atom": 269, "magnetic_order": "none"}, "notes_on_the_results": {"notes": ["By Löwdin's projections, I1's p orbital along the axis of Vzz holds 1.11 electrons, and the two across it 1.93 each on average; I2's p orbital along the axis of Vzz holds 1.09 electrons, and the two across it 1.94 each on average. These counts move charge from anions to cations, so they compare only between sites with like neighbours, and to about 0.03 electron. In our tests such counts followed large changes of a gradient, but not always those of about 10%.", "Where the asymmetry is near 1, Vzz's sign and axis say little.", "The remaining notes are on the crystal's structure and ground state.", "In our tests on crystals of molecules, so narrow a gap in r²SCAN+rVV10 was typically 25 to 40% narrower than HSE06's, which may itself be too narrow."]}, "run_times": {"this_property": ["r²SCAN+rVV10 single point with electric field gradients (36 atoms, 80 k-points): 26 s on 16 vCPUs (AMD EPYC).", "r²SCAN+rVV10 single point (36 atoms, 80 k-points): 38 s on 16 vCPUs (AMD EPYC).", "Together these used 17 vCPU-minutes."]}}